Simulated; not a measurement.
{"formula": "Li4(OH)3Br", "space_group": "P2_1/m", "property": "refractive index and optical absorption", "method": {"name": "r²SCAN by independent particles, moved to HSE06's gap, without excitons, local fields, phonons or spin–orbit coupling", "program": "dft", "known_error": "In our tests on 54 crystals with direct gaps over 1.2 eV, it missed the refractive index measured below the gap by 3% on average, while Abbe numbers were about a quarter too high, and absorption near the edge was often only half the measured."}, "notes": ["The onsets share the error of HSE06's gap. In our tests on 19 crystals other than halides to which it gave over 6 eV, HSE06 missed the measured gap, mostly an edge of absorption, by 0.65 eV on average, and was usually too narrow.", "The remaining notes are on the crystal's structure and ground state.", "The gap in r²SCAN is typically 20 to 30% too narrow, by our tests."], "structure": {"cell": {"a": 5.385, "b": 7.536, "c": 6.489, "beta": 93.14}, "sites": [["Li", "2e", 0.0732, 0.25, 0.4226], ["Li", "2e", 0.4007, 0.25, 0.19], ["Li", "4f", 0.3503, 0.5216, 0.6339], ["O", "2e", 0.7543, 0.25, 0.2669], ["O", "4f", 0.2896, 0.0552, 0.3539], ["H", "2e", 0.8351, 0.25, 0.1378], ["H", "4f", 0.1948, 0.5301, 0.272], ["Br", "2e", 0.1704, 0.25, 0.8339]], "relaxed_in": "r²SCAN", "starting_structure": "a measured one from the Crystallography Open Database"}, "values": {"refractive_index_at_long_wavelengths": 1.53, "electronic_permittivity": 2.33, "refractive_index_at_589_nm": 1.54, "refractive_index_at_589_nm_by_polarisation": {"along b": 1.54, "nearly perpendicular to the bc plane": 1.54, "at 10° from c": 1.55}, "birefringence_at_long_wavelengths": 0.012, "birefringence_at_589_nm": 0.012, "abbe_number": 50, "onset_of_direct_absorption_at_1_per_μm_eV": 6.23, "onset_above_band_gap_eV": 0.03, "onset_of_direct_absorption_at_10_per_μm_eV": 6.97, "direct_absorption_at_589_nm_per_μm": 0, "efficiency_of_an_ideal_solar_cell_0.5_μm_thick_by_direct_absorption_percent": 0.0}, "ground_state": {"method": "r²SCAN", "program": "dft", "energy_above_hull_meV_per_atom": 0, "magnetic_order": "none"}, "notes_on_the_results": {"notes": ["Every transition is moved up by 0.97 eV, which makes the least direct gap 6.19 eV, as in HSE06. That is also its band gap.", "The transition across r²SCAN's least direct gap, at Γ, is allowed: its Kane energy 2|p|²/m is 2.95 eV, as a mean over polarisations. That is summed over the 2 transitions within about 0.03 eV of the lowest.", "Some polarisation reaches 1 per μm at 6.21 eV, and at 6.56 eV all of them do, a spread of 0.35 eV. The first polarisation lies along b and the last at 27° from c, 90° apart.", "Up to 13 eV, the mean ε₂, smoothed, has peaks of 3.0 at 10.9 eV and 2.6 at 12.2 eV."]}, "run_times": {"this_property": ["HSE06 single point with band energies (22 atoms, 24 k-points, bands at 4 k-points): 18 s on 16 vCPUs (AMD EPYC).", "r²SCAN single point with independent-particle optics, 2 runs (22 atoms, 72 k-points): 10 s (1 k-point for the optics, 39 empty bands) and 2.2 min (60 empty bands) on 4 vCPUs (AMD EPYC).", "Together these used 14 vCPU-minutes."]}}